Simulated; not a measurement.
{"formula": "Lu4Rh7Ge6", "space_group": "Im-3m", "property": "relaxed structure and formation energy", "method": {"name": "r²SCAN", "program": "dft", "known_error": "On alloys and other crystals with few anions or none in our tests, it missed measured formation enthalpies by 0.05 eV per atom and volumes by 1.5% on average. Its competing phases and elements may have used any of our builds. Put on one zero, their energies agreed within 0.13 meV per atom in nine of ten, but about one magnetic run in fifty ended in another state."}, "notes": ["A learned potential took the relaxation's first steps, and DFT finished it. No distortion of lower symmetry was looked for, except any that an order of spins or orbitals brings, so the crystal may be unstable against one.", "The hull is built from a list of measured and predicted phases of these elements, in the same method. Most of those were relaxed by a learned potential and then loosely by DFT, which in a few left the potential's cell as it was.", "In our tests the cohesive energies of 22 transition metals missed by 0.4 eV per atom on average, and a compound carries its elements' errors in proportion.", "The states at the Fermi level are averaged over about 0.1 eV.", "A label such as Rh1 counts that element's sites, in the structure's order.", "The formation energy is relative to hcp Lu (ferromagnetic in r²SCAN, unlike the real metal; the moments lower that metal by about 25 meV per Lu atom), fcc Rh and diamond Ge.", "Our list of phases has no other structure of this formula, so none was compared."], "values": {"formation_energy_eV_per_atom": -0.999, "energy_above_hull_meV_per_atom": 0, "cohesive_energy_eV_per_atom": 5.63, "band_gap_eV": 0.0, "states_at_fermi_level_per_eV_per_atom": 0.44, "unenhanced_sommerfeld_coefficient_mJ_per_K2_per_mol_of_atoms": 1.03, "density_g_per_cm3": 10.95, "volume_Å3_per_atom": 16.56, "magnetic_order": "none", "dimensions_of_bonding": 3, "is_polar": false, "nearest_neighbours_Å": {"Rh–Ge": 2.55, "Lu–Rh": 2.92}, "neighbours": {"Lu": "6 Rh at 2.92 Å and 6 Ge at 2.97 Å [distorted cuboctahedron]", "Rh1": "6 Ge at 2.63 Å [octahedron]", "Rh2": "4 Ge at 2.55 Å, 4 Lu at 2.92 Å and 4 Rh at 2.92 Å", "Ge": "5 Rh (4 at 2.55 and 1 at 2.63 Å), 4 Lu at 2.97 Å and 1 Ge at 2.99 Å"}, "lowest_mixture_of_other_formulas": [{"formula": "LuRhGe", "space_group": "Pnma", "share_of_atoms": 0.529, "formation_energy_eV_per_atom": -1.04, "structure_is_from": "the Materials Project"}, {"formula": "LuRh6Ge4", "space_group": "P-6m2", "share_of_atoms": 0.324, "formation_energy_eV_per_atom": -0.752, "structure_is_by_analogy": true}, {"formula": "LuRh2Ge2", "space_group": "I4/mmm", "share_of_atoms": 0.147, "formation_energy_eV_per_atom": -0.879, "structure_is_by_analogy": true}], "energy_above_that_mixture_meV_per_atom": -75}, "measured": ["Measured at an unlisted temperature: a = 8.244 Å (Journal of Alloys and Compounds 296, 4, 2000; COD 1521574). The relaxed volume is 0.5% larger. In the measured cell, the relaxed fractional coordinates put every atom within 0.01 Å of its measured place.", "Measured: volume 16.48 Å³/atom (diffraction)."], "structure": {"cell": {"a": 8.258}, "sites": [["Lu", "8c", 0.25, 0.25, 0.25], ["Rh", "2a", 0, 0, 0], ["Rh", "12d", 0.25, 0, 0.5], ["Ge", "12e", 0.319, 0, 0]], "relaxed_in": "r²SCAN", "before_relaxation": {"source": "a measured one from the Crystallography Open Database", "space_group": "Im-3m", "cell": {"a": 8.244}, "sites": [["Lu", "8c", 0.25, 0.25, 0.25], ["Rh", "2a", 0, 0, 0], ["Rh", "12d", 0.25, 0, 0.5], ["Ge", "12e", 0.32, 0, 0]]}}, "notes_on_the_results": {"notes": ["The relaxed crystal is itself among the listed phases, one from the Materials Project, and the Materials Project or the COD lists a sample in its space group.", "No lower state came from starting with parallel spins."]}, "run_times": {"relaxation_and_ground_state": ["r²SCAN single point, 5 runs (17 atoms): from 11 s (5×5×5 k-mesh, light settings) to 19 s (5×5×5 k-mesh, spin-polarised, light settings) on 4 vCPUs (AMD EPYC), summing to 83 s.", "r²SCAN relaxation (17 atoms, 6×6×6 k-mesh, 4 steps): 8 s on 16 vCPUs (AMD EPYC).", "r²SCAN single point with band energies (17 atoms, 6×6×6 k-mesh, bands at 47 k-points): 9 s on 16 vCPUs (AMD EPYC).", "Together these used 10 vCPU-minutes."]}}